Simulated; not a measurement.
{"formula": "Ba2InO3F", "space_group": "P4/nmm", "property": "Seebeck coefficient against doping and temperature", "of": {"carriers": "electrons"}, "method": {"name": "Boltzmann equation at a constant relaxation time, on r²SCAN's bands with spin–orbit coupling", "program": "The DFT code and BoltzTraP2 26.3.1", "known_error": "In our only tests with gaps over 1 eV in r²SCAN, on three oxides and TiCoSb, whose gaps reach 2.2 eV, it fell short of all 14 measured coefficients, typically by a third. Our checks add no k-points between the lines that a note describes, so a value can occasionally be off by several times what they show, above all where many bands cross near an edge, as in a supercell."}, "notes": ["Each mass is that of one parabolic band with as many electrons and the same conductivity or Seebeck coefficient.", "The values without an axis are for grains of all orientations side by side.", "While one sign of carrier conducts, the coefficient depends on how the relaxation time changes with energy, and not on its length. The second set of values has scattering in proportion to the density of states, which in doped crystals missed measurements by more, nearly always falling short, and sometimes had the wrong sign.", "Doping only moves the Fermi level in the static crystal's bands, which is crude at 10²¹ per cm³. Phonon drag and polarons are left out, and whether the crystal can be so doped or so heated isn't calculated.", "The remaining notes are on the crystal's structure and ground state.", "The gap in r²SCAN is typically 20 to 30% too narrow, by our tests."], "caution": "Some of these results are doubtful; see the notes after them.", "structure": {"origin_choice": 2, "cell": {"a": 4.178, "c": 13.923}, "sites": [["Ba", "2c", 0.25, 0.25, 0.1021], ["Ba", "2c", 0.25, 0.25, 0.3801], ["In", "2c", 0.25, 0.25, 0.7663], ["O", "2c", 0.25, 0.25, 0.9179], ["O", "4f", 0.75, 0.25, 0.2591], ["F", "2c", 0.25, 0.25, 0.5743]], "relaxed_in": "r²SCAN", "starting_structure": "a calculated one from the Materials Project"}, "values": {"net_doping_per_cm3": [1e+18, 1e+19, 1e+20, 1e+21], "seebeck_coefficient_microvolt_per_K": {"300 K": [-380, -192, -59, null], "600 K": [-474, -280, -117, null], "900 K": [-535, -339, -163, null]}, "seebeck_coefficient_with_scattering_by_density_of_states_microvolt_per_K": {"300 K": [-331, -148, -32, null], "600 K": [-418, -225, -66, null], "900 K": [-471, -275, -102, null]}, "seebeck_coefficient_by_axis_microvolt_per_K": {"a": {"300 K": [-382, -194, -64, null], "600 K": [-480, -286, -123, null], "900 K": [-542, -346, -170, null]}, "c": {"300 K": [-369, -180, -26, null], "600 K": [-441, -245, -63, null], "900 K": [-480, -283, -94, null]}}, "conductivity_over_relaxation_time_1e18_per_ohm_m_s": {"300 K": [0.071, 0.7, 6.3, null], "600 K": [0.067, 0.67, 6.1, null], "900 K": [0.063, 0.63, 5.9, null]}, "conductivity_over_relaxation_time_by_axis_1e18_per_ohm_m_s": {"a": {"300 K": [0.089, 0.88, 8.4, null], "600 K": [0.086, 0.86, 8.2, null], "900 K": [0.083, 0.83, 8.0, null]}, "c": {"300 K": [0.037, 0.35, 2.2, null], "600 K": [0.03, 0.29, 1.9, null], "900 K": [0.023, 0.22, 1.6, null]}}, "fermi_level_above_the_conduction_band_bottom_eV": {"300 K": [-0.05, 0.02, 0.17, null], "600 K": [-0.15, -0.03, 0.16, null], "900 K": [-0.28, -0.1, 0.13, null]}, "conductivity_mass_in_electron_masses": {"300 K": [0.4, 0.4, 0.44, null], "600 K": [0.42, 0.42, 0.46, null], "900 K": [0.45, 0.45, 0.48, null]}, "seebeck_mass_in_electron_masses": {"300 K": [0.41, 0.42, 0.43, null], "600 K": [0.43, 0.43, 0.47, null], "900 K": [0.46, 0.46, 0.5, null]}, "highest_power_factor_over_relaxation_time_1e10_W_per_m_K2_s": {"300 K": 2.8, "600 K": 8.8, "900 K": 17}, "doping_at_that_power_factor_per_cm3": {"300 K": 2e+19, "600 K": 3e+20, "900 K": 3e+20}, "seebeck_coefficient_at_that_power_factor_microvolt_per_K": {"300 K": -133, "600 K": -75, "900 K": -111}, "with_a_coefficient_of_at_least_100_microvolt_per_K": {"highest_power_factor_over_relaxation_time_1e10_W_per_m_K2_s": {"600 K": 8.4}, "doping_at_that_power_factor_per_cm3": {"600 K": 1e+20}, "seebeck_coefficient_at_that_power_factor_microvolt_per_K": {"600 K": -100}}, "gap_of_these_bands_eV": 2.83}, "ground_state": {"method": "r²SCAN", "program": "dft", "energy_above_hull_meV_per_atom": 0, "magnetic_order": "none"}, "notes_on_the_results": {"notes": ["The bands have a gap of 2.83 eV, against a gap of 2.83 eV without spin–orbit coupling.", "The sums count the calculated bands' states within 1.2 eV of the band edges, with BoltzTraP2's limit on the Fermi function's argument (fd._FD_XMAX) set to 60. For the second set, our script finds the mean squared velocity at each energy in bins of 0.005 meV, on up to eight randomly shifted k-meshes.", "BoltzTraP2 interpolated the bands from 210 k-points that symmetry leaves distinct, and misses further points near the edges by about 1 meV. The crystal's lattice planes lie up to 13.9 Å apart, so each k-point near a band edge was put on a line of 12 across the zone, at right angles to those planes. As a check, the sums were repeated with lines of half as many, and with a Fourier series that is smoother from one line to the next, each time with other random shifts. That changes the given tables of Seebeck coefficients and conductivities by 1% or less, with a coefficient's size taken as at least 86 μV/K and at most 500.", "A null Seebeck coefficient at one doping is where the Fermi level would lie over 0.5 eV beyond the gap, which wasn't calculated.", "The highest power factor is sought among the dopings of 10¹⁷ to 10²¹ per cm³ that give the coefficient the carriers' own sign, and leave the Fermi level within 0.5 eV of the gap. At 600 K its coefficient is under 100 μV/K in size, so the carriers' own conduction of heat would leave a poor thermoelectric."]}, "run_times": {"this_property": ["r²SCAN+SOC single point with band energies, 3 runs (14 atoms, 36 k-points): from 10 s (bands at 17 k-points) to 26 s (bands at 79 k-points) on 16 vCPUs (AMD EPYC), summing to 52 s.", "r²SCAN+SOC single point with band energies (14 atoms, 36 k-points, bands at 130 k-points): 36 s on 16 vCPUs (Intel Xeon).", "BoltzTraP2, band interpolation and Boltzmann transport, 3 runs (14 atoms, 13 bands): from 14 s (141 irreducible k-points) to 16 s (210 irreducible k-points) on 4 vCPUs (AMD EPYC), summing to 46 s.", "Together these used 27 vCPU-minutes."]}}